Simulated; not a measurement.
{"step": "H2* → 2 H*", "covered_by": "F*, 30 in the cell, or 18.9 a nm²", "face": "MnP-type RhSi(011)", "about": "Part of a network of reactions for the thermal atomic layer deposition of RhSi on itself. The slab was cut from the crystal at rev-vdW-DF2's lattice (a = 5.570, b = 3.107, c = 6.393 Å), and is 7.0 Å thick, with its lowest 50% of atoms held and Si outermost. In rev-vdW-DF2 it had the lowest surface energy of 38 endings of 9 low-index faces that aren't polar, each in its smallest cell, at chemical potentials midway between those of the film's equilibria with its two neighbouring solids. In rev-vdW-DF2's tests of this slab with Cl, CO and an adatom, a finer k-mesh than the energies' moved an energy of adsorption by up to 0.02 eV (1.2%), and more held layers by 0.05 eV (3.8%), where the percentages are of those energies' mean size. The film is taken to be this form of the crystal, though it may grow in another, or be amorphous.", "method": "Plane-wave PAW DFT in our DFT code. rev-vdW-DF2 made the structures and vibrations, from starts that learned potentials proposed, and r²SCAN+rVV10, optB88-vdW and RPBE are single points on those structures. optB88-vdW is close kin to rev-vdW-DF2, so their agreement shows little. RPBE has no dispersion, so it binds large fragments too weakly, to the slab and to each other. A star marks what is adsorbed. Energies are electronic, with no zero-point energy unless they say so. PET-MAD ran with D3 dispersion. The slab is Rh48Si48, with its lowest 48 atoms held, in a cell of 1.58 nm² by 25 Å, with a dipole correction. Its k-mesh is 2×2 shifted for structures and 2×2 shifted for energies, which are extrapolated from a Gaussian smearing of 0.2 eV. Each energy had a search for lower electronic states. rev-vdW-DF2's also tested for a magnet, and the other methods have spin only where it found one. In a bond or a structure the slab's atoms are marked (s) and the layer's (l), and z is from the slab's highest atom under the layer alone. Atoms count as bonded within 1.22 times the sum of their covalent radii plus 0.1 Å, and hollows of different stacking aren't told apart. Wavenumbers are with the slab held still, so by the reduced mass the stretch of a bond to one of its atoms is too low, by up to about half where that atom is much the lighter. The layer is held still too, so the stretch of a heavy atom's bond to one of its light atoms can be several times too low. The layer's copies are spectators, and whatever the equation names is added to them. Every structure has that same count, which stay whole on the slab but are arranged anew, and its energy is taken against the layer alone, as its own search arranged it, which needn't be the lowest way. What is added can squeeze the spectators into the rest of a small cell, which can cost more than on a wide face at this coverage. Only a metal atom that is added, bare or in a complex, may bond to spectators, and not if one of its ligands is their like. Any other bond to one counts as another species, and so as another step. Whether such a layer would form, or last at a process's temperature, isn't tested here. Each reactant and product is at its lowest found, in a cell of its own with the whole layer. But H2* was sought by landing the free molecule, so a lower form may lie behind a barrier. A path may pass through such a form, and the values still count from the given one.", "the_layer_alone_in_rev-vdW-DF2": {"copies_by_their_bonds": {"F to 1 Si": 20, "F to 1 Rh and 1 Si": 10}, "copies_under_a_slab_atom": 4, "it_rebuilds_the_face": "It moves atoms of the slab by up to about 1.7 Å."}, "search": "The learned potential PET-MAD began 18 scans and 40 guesses with the bonds half made, tried tops in 112 further arrangements of the spectators, and refined the lowest.", "known_errors": ["Against 15 barriers of small molecules on Ru, Rh, Ir and NiAl, derived from measurements (three are those of functionals that match molecular beams, one of them RPBE), the mean absolute error was 0.41 eV (46% of the mean size) in rev-vdW-DF2, 0.50 (55%) in r²SCAN+rVV10, 0.35 (39%) in optB88-vdW and 0.16 (18%) in RPBE. On average rev-vdW-DF2 put the 7 from the gas 0.56 eV (77%) too low, the 5 splittings on the surface 0.29 eV (31%) too low and the 3 recombinations 0.28 eV (22%) too high. In rev-vdW-DF2, 29 differences between them of over 0.2 eV (0.87 on average) were 58% off, and 86% had the right sign. So rev-vdW-DF2 missed our pass mark (0.2 eV and 25%, with differences under 50% off and 85% right in sign). RPBE met it. Trends between faces are barely tested. No measured case had a halogen, a precursor or a large ligand, or was on Mo or a silicide.", "That check is of clean faces. Among spectators only two values were checked, water's binding among O on Ru and CO's barrier to burning among O on Rh (with 0.44 of a layer, against the measured 0.5), and the mean absolute error was 0.18 eV (20% of the mean size) in rev-vdW-DF2, 0.33 (37%) in r²SCAN+rVV10, 0.18 (21%) in optB88-vdW and 0.27 (30%) in RPBE. These are too few for a pass.", "A lower arrangement may exist. A fragment that is no step's reactant has seldom had such a start.", "Of 161 random states and tops on covered faces, a search twice as long from another seed found one lower by over 0.1 eV for 29 (18%), by 1.12 eV at most, and only a higher one for 25. It found one for 1 of the 2 that had none.", "In 14 random cases with no spin in the narrower cells, VASP's r²SCAN+rVV10 gave the saddles' heights over their two ends within 0.008 eV of this program's on average (1.0% of their mean size), and 0.04 eV at worst."], "outcome": "Its barrier is unknown, which doesn't show that the step is slow. At the top that was found, a spectator had reacted or been pushed off, or an atom of the slab had left its site. That may mean that the layer leaves it no room or reacts with it, or only that the search failed.", "reaction_energy_eV": {"clean": {"rev-vdW-DF2": -0.52, "r²SCAN+rVV10": -0.69, "optB88-vdW": -0.55, "RPBE": -0.46}}, "doubts": ["Some of these results are doubtful; see the notes after them."], "notes_on_the_results": {"doubts": ["H2*, with the layer, moves an atom of the slab by about 2.24 Å, so it doesn't simply lie on the face as that was cut.", "In rev-vdW-DF2 2 of 5 starts of H2* didn't stay as they were. The lowest of those moved an atom of the surface by 4.0 Å, 4.46 eV below the given state, which may be short-lived.", "H*, with the layer, moves an atom of the slab by about 2.17 Å, so it doesn't simply lie on the face as that was cut.", "In rev-vdW-DF2 2 of 3 starts of H* didn't stay as they were. The lowest of those moved an atom of the surface by 4.6 Å, 2.79 eV below the given state, which may be short-lived."]}, "run_times": ["a search for a fragment's layers with the learned potential PET-MAD (128 atoms): 7,575 s on 16 vCPUs (AMD EPYC).", "anneals by molecular dynamics, and relaxations with a learned potential, and not DFT (126 atoms): 137 s on one shared H100.", "relaxations with a learned potential, and not DFT (126 atoms): 9 s on one shared H100.", "rev-vdW-DF2 relaxation of a slab in our DFT code (126 atoms): 176 s on 16 vCPUs (AMD EPYC).", "rev-vdW-DF2 single point on a slab in our DFT code, with a search for lower electronic states, 3 runs (126 to 128 atoms): 66 to 548 s each on 16 vCPUs (AMD EPYC, Intel Xeon).", "a search for a fragment's poses with the learned potential PET-MAD (98 atoms): 205 s on 16 vCPUs (AMD EPYC).", "a search for a step's saddles with the learned potential PET-MAD, 2 runs (98 to 128 atoms): 1,794 to 3,527 s each on 16 vCPUs (AMD EPYC).", "a search for a fragment's poses among spectators with the learned potential PET-MAD (128 atoms): 3,380 s on 16 vCPUs (Intel Xeon).", "rev-vdW-DF2 search for a saddle and its ends in our DFT code, with the learned potential PET-MAD choosing the steps (128 atoms): 13,005 s on 16 vCPUs (Intel Xeon).", "r²SCAN+rVV10 single point on a slab in our DFT code, with a search for lower electronic states, 2 runs (126 to 128 atoms): 168 to 276 s each on 16 vCPUs (AMD EPYC).", "optB88-vdW single point on a slab in our DFT code, with a search for lower electronic states, 2 runs (126 to 128 atoms): 55 to 58 s each on 16 vCPUs (AMD EPYC).", "RPBE single point on a slab in our DFT code, with a search for lower electronic states, 2 runs (126 to 128 atoms): 34 to 49 s each on 16 vCPUs (AMD EPYC).", "rev-vdW-DF2 force constants of an adsorbate by finite differences in our DFT code (128 atoms): 210 s on 16 vCPUs (AMD EPYC)."]}